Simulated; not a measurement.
{"material": "amorphous La₃₉Hf₃₂Al₂₉ oxide", "nominal_atomic_percent": {"Al": 10.9, "Hf": 12.03, "La": 14.66, "O": 62.41}, "how_its_cells_were_made": "The learned potential PET-MAD-S 1.6 cooled 6 melts of about 102 atoms (starting temperature 4300 to 4500 K) at 95 to 99 K/ps, with its pressure corrected to DFT's, to 45% of their starting temperature, and then to 300 K in a few ps. VASP, in r²SCAN+rVV10 without spin, then relaxed each glass's atoms and volume at 0 K. Springs kept the hot anions from pairing. So fast a quench leaves more disorder than a real glass has, and the composition may really crystallise or unmix.", "cells": 6, "density": {"method": "The volume that VASP's r²SCAN+rVV10 gave after the learned potential's quench.", "known_error": "It was 4% from the measured density (root mean square) in 45 oxide glasses and dense films.", "g_per_cm3": 6.55}, "thermal_conductivity": {"method": "Calculated by the harmonic theory of Allen and Feldman, in r²SCAN+rVV10 without spin, by our plane-wave PAW DFT code. That relaxed each cell's atoms again at its volume, to 0.003 eV/Å, and found its force constants by perturbation theory, at 500 eV and Γ. They were interpolated to 4×4×4 wavevectors, with the long-ranged forces of the Born charges. A mode's diffusivity sums its couplings to the others by the heat flux, and we gave that sum's delta function a Gaussian's standard deviation of 1 to 1.1 meV, which is four spacings of the lower half of the modes. The modes have Bose–Einstein statistics, and the structure is frozen at every temperature. Anharmonicity, the long free paths of sound waves, any electrons' heat and a film's interfaces are left out.", "known_error": "It usually reads low, and it failed its check on films. For about 55 bulk oxide glasses at room temperature, it gave a median 0.8 of the measured value, and 0.65 to 1.1 for eight in ten. About a quarter of those were measured as diffusivities, which we multiplied by our own heat capacities. For 19 oxide and nitride films the median was 0.8 too, but that range was 0.5 to 1.6, and it predicted the changes between one laboratory's films no better than assuming none. In–Zn and In–Ga–Zn oxides read 0.45 to 0.75, and no oxide of Hf or Zr could be checked. Other temperatures are nearly unchecked, and the cold values can be much lower still, as Si₃N₄'s was at 100 K.", "numerical_tests": "In tests on three to fourteen oxide cells each, other k-points, a higher cutoff or HSE06 moved the value at 300 K by under 2%. Twice the atoms moved Al₂O₃'s by 2%, and SiO₂'s by −1 ± 8%. VASP's force constants, with our own sum, agreed within 3% in two cells.", "cautions": ["Some of these results are doubtful; see the notes after them."], "at_300_k_w_per_m_k": 0.747, "its_standard_error_over_the_cells": 0.01, "by_cell_at_300_k_w_per_m_k": {"1": 0.784, "2": 0.754, "3": 0.689, "4": 0.778, "5": 0.749, "6": 0.726}, "thermal_diffusivity_at_300_k_mm2_per_s": 0.329, "by_temperature_w_per_m_k": {"100 K": 0.375, "150 K": 0.517, "200 K": 0.621, "250 K": 0.695, "300 K": 0.747, "400 K": 0.811, "500 K": 0.846, "600 K": 0.868}, "notes_on_the_results": {"cautions": ["In cell 3, some interpolated modes away from Γ are imaginary, and are left out."]}}, "minimum_thermal_conductivity": {"method": "Cahill and Pohl's formula, for comparison, with the speeds of sound from Voigt's averages of VASP's r²SCAN+rVV10 elastic constants. For those a learned potential proposed how the ions follow a strain.", "known_error": "For about 75 oxides and nitrides, the value at 300 K was a median 1.0 times the measured one, and 0.7 to 1.6 for eight in ten. Such cells' Young's moduli average about a fifth under the measured ones, so the speeds are probably a tenth low.", "longitudinal_and_transverse_speeds_km_per_s": [4.76, 2.51], "at_300_k_w_per_m_k": 0.86, "at_high_temperature_w_per_m_k": 0.94}, "thermodynamics": {"method": "Our harmonic sums over the same r²SCAN+rVV10 modes of our DFT code, at constant volume.", "known_error": "They weren't checked against measurements. They leave out anharmonicity, expansion, the glass transition and the configurational entropy.", "heat_capacity_j_per_g_k": {"100 K": 0.151, "150 K": 0.222, "200 K": 0.276, "250 K": 0.317, "300 K": 0.347, "400 K": 0.385, "500 K": 0.407, "600 K": 0.42}, "vibrational_entropy_at_300_k_j_per_k_and_mole_of_atoms": 20.9, "zero_point_energy_mev_per_atom": 66.8}, "vibrations": {"method": "Our sums over the same harmonic r²SCAN+rVV10 modes and Allen–Feldman diffusivities of our DFT code, with the cells pooled. A participation ratio is 1 where all atoms share a mode's energy equally.", "known_error": "They weren't checked against measurements. In four cells of various glasses, VASP's wavenumbers agreed within about 5 cm⁻¹ (root mean square). So small a cell describes the lowest band poorly, and overstates a localised mode's participation ratio.", "columns": ["per cent of the modes", "their mean diffusivity in mm²/s", "per cent of the conductivity at 300 K", "their mean participation ratio at Γ", "per cent of the infrared intensity at Γ, by the Born charges of every cell"], "by_wavenumber_per_cm": {"0 to 50": [2.0, 0.784, 6.3, 0.16, 0.2], "50 to 100": [9.0, 0.446, 15.9, 0.22, 1.2], "100 to 150": [10.1, 0.37, 14.5, 0.26, 2.7], "150 to 200": [9.3, 0.308, 10.8, 0.34, 5.8], "200 to 250": [7.9, 0.259, 7.4, 0.39, 7.2], "250 to 300": [7.6, 0.28, 7.3, 0.38, 9.8], "300 to 350": [7.4, 0.318, 7.7, 0.37, 13.5], "350 to 400": [7.3, 0.336, 7.5, 0.37, 10.6], "400 to 450": [6.8, 0.325, 6.3, 0.35, 8.5], "450 to 500": [6.3, 0.306, 5.1, 0.32, 8.4], "500 to 550": [5.1, 0.292, 3.6, 0.29, 5.2], "550 to 600": [4.5, 0.274, 2.7, 0.26, 5.9], "600 to 650": [4.0, 0.24, 1.9, 0.23, 4.7], "650 to 700": [3.3, 0.192, 1.1, 0.19, 4.4], "700 to 750": [3.0, 0.186, 0.9, 0.16, 3.6], "750 to 800": [2.7, 0.143, 0.5, 0.12, 3.3], "800 to 850": [2.2, 0.116, 0.3, 0.1, 2.6], "850 to 900": [1.2, 0.089, 0.1, 0.05, 2.0], "900 to 950": [0.3, 0.035, 0.0, 0.05, 0.4], "950 to 1000": [0.1, 0.012, 0.0, 0.02, 0.1]}}, "dielectric_response": {"method": "Perturbation theory in r²SCAN+rVV10 by our DFT code, on a shifted 2×2×2 mesh, with the ions' part from the harmonic modes at Γ. One soft mode can dominate that part in a cell, so these are medians over every cell.", "known_error": "These weren't themselves checked against measurements. In 356 oxide cells both constants were a median 2% above those of a method in VASP, whose static constant erred by about 25% against measured oxides. That one was 1.6 to 1.8 times too high for five of nine films with much La or Zr, and only 0.4 to 0.6 of the four highest measured constants, those of Nb₂O₅, SrTa₂O₆, LaLuO₃ and a bismuth borate.", "electronic_dielectric_constant": 3.89, "static_dielectric_constant": 18.8, "mean_born_charges_e": {"Al": 2.81, "Hf": 4.67, "La": 4.09, "O": -2.36}}, "run_times": ["r²SCAN+rVV10 relaxation, perturbation theory with a field and Allen–Feldman sums in our DFT code, 6 runs (101 to 104 atoms): 630 to 736 s each on 16 vCPUs (AMD EPYC)."]}